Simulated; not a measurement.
{"formula": "Ca4NiGa", "space_group": "C2/c", "property": "Bader charges", "method": {"name": "r²SCAN, with Bader's analysis of the density", "program": "our DFT code", "known_error": "In our tests on over 100 crystals, our DFT code's and VASP's mean charges of an element differed by 0.01 e in the median, and by about 0.3 e at most, in perchlorates, where our DFT code's match a calculation with all the electrons."}, "notes": ["A Bader charge is not an oxidation state: in a salt it's usually smaller, and in an alloy it also counts how the atoms share the space.", "Our own script averages the atoms' charges, and gives any maximum of the density on a bond between two like atoms of a non-metal or metalloid to those atoms."], "caution": "Some of these results are doubtful; see the notes after them.", "structure": {"cell": {"a": 9.23, "b": 13.783, "c": 6.391, "beta": 120.83}, "sites": [["Ca", "8f", 0.1224, 0.1763, 0.0871], ["Ca", "8f", 0.2073, 0.4403, 0.2859], ["Ni", "4e", 0, 0.0034, 0.25], ["Ga", "4e", 0, 0.6352, 0.25]], "relaxed_in": "r²SCAN", "starting_structure": "a calculated one from the Alexandria database"}, "values": {"mean_charges_e": null}, "ground_state": {"method": "r²SCAN", "program": "our DFT code", "energy_above_hull_meV_per_atom": 92, "magnetic_order": "ferromagnetic"}, "notes_on_the_results": {"notes": ["A run for this analysis departs from the ground state's: a moment differs by 0.37 μB. So one of the two isn't converged, or they are in different states. For that reason its figures, which follow, don't count as the crystal's values.", "Bader charges, in e, as each element's mean: Ca +1.19, Ni −2.06 and Ga −2.70.", "The atoms' regions have mean volumes, in Å³, of: Ca 18.9, Ni 39.9 and Ga 59.0.", "The remaining notes are on the crystal's structure and ground state.", "DFT often gives a metal weak moments that the real one lacks, so this one's may not be real."]}, "run_times": {"this_property": ["Our DFT code, r²SCAN single point with Bader charges (12 atoms, 288 k-points, spin-polarised): 2.5 min on 16 vCPUs (AMD EPYC)."]}}